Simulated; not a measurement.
{"formula": "TlNiF3", "space_group": "P6_3/mmc", "property": "dielectric response", "method": {"name": "r²SCAN+U (U = 2.4 eV on Ni) finite displacements for the vibrations and the Born charges, by forces and Berry phases, and HSE06 perturbation theory for the electronic permittivity, at 0 K, in its magnetic order", "program": "dft", "known_error": "In our tests of this method on magnetic insulators in which HSE06 gave a value, most of them with a U, the electronic permittivity was typically 5% from the measured one (12 crystals, whose mean errors reached 10%), and the static one typically 7% (15, many measured at room temperature, whose mean errors reached 21%)."}, "notes": ["Perturbation theory here doesn't take r²SCAN with spin, so the electronic permittivity is HSE06's, on the same structure.", "The indices and the reflectance, at normal incidence, hold well below the gap and above the vibrations, and the polarisability is by Clausius and Mossotti's relation. A single permittivity is a mean over directions, and the single index and the reflectance follow from the mean electronic permittivity. The principal indices are listed lowest first, and the birefringence is their spread.", "Tensors have x along a and y in the plane of a and b, and a Born tensor is that of the atom at its site's listed position, with a row for each direction of the field. An element's sites are numbered in the structure's order.", "The listed frequencies are harmonic, at Γ and transverse, with each degenerate set given once. Stability away from Γ wasn't calculated.", "The values leave out spin–orbit coupling.", "The remaining notes are on the crystal's structure and ground state.", "In our tests on five chlorides and bromides, the gap in r²SCAN with a U was up to 1.5 eV too narrow. We have tested no fluoride, whose gap may be several eV too narrow.", "r²SCAN+U can choose the wrong magnetic order, or give one to a crystal that really has none."], "values": {"static_permittivity": 14.6, "electronic_permittivity": 3.14, "ionic_permittivity": 11.4, "refractive_index": 1.77, "principal_refractive_indices": [1.77, 1.774, 1.774], "birefringence": 0.004, "reflectance_below_the_gap": 0.078, "electronic_polarisability_Å3_per_formula_unit": 7.05, "static_permittivity_tensor": [[14.1, 0, 0], [0, 14.1, 0], [0, 0, 15.5]], "electronic_permittivity_tensor": [[3.15, 0, 0], [0, 3.15, 0], [0, 0, 3.13]], "born_charges_e": [{"site": "Tl1", "mean": 1.87, "tensor": [[1.91, 0, 0], [0, 1.91, 0], [0, 0, 1.78]]}, {"site": "Tl2", "mean": 1.88, "tensor": [[1.92, 0, 0], [0, 1.92, 0], [0, 0, 1.81]]}, {"site": "Ni1", "mean": 2.35, "tensor": [[2.35, 0, 0], [0, 2.35, 0], [0, 0, 2.37]]}, {"site": "Ni2", "mean": 2.24, "tensor": [[2.2, 0, 0], [0, 2.2, 0], [0, 0, 2.34]]}, {"site": "F1", "mean": -1.38, "tensor": [[-1.28, 0, 0], [0, -1.4, 0], [0, 0, -1.44]]}, {"site": "F2", "mean": -1.39, "tensor": [[-1.29, 0, 0], [0, -1.53, -0.2], [0, -0.21, -1.35]]}], "infrared_active_frequencies_cm-1": [51, 54, 66, 76, 152, 177, 200, 225, 230, 252, 342, 348, 406, 455], "permittivity_that_each_adds": [0.73, 0.2, 2.28, 5.02, 0.08, 0.09, 0.37, 1.31, 0.33, 0.05, 0.09, 0.35, 0.46, 0.04], "other_optical_frequencies_cm-1": [38, 39, 48, 51, 54, 56, 57, 60, 86, 98, 101, 104, 126, 127, 131, 135, 145, 165, 176, 180, 188, 193, 195, 199, 200, 208, 212, 236, 242, 263, 270, 271, 274, 275, 330, 372, 379, 405, 406, 421, 423, 486, 501, 508], "highest_polar_longitudinal_frequency_cm-1": 479}, "structure": {"cell": {"a": 5.857, "c": 14.327}, "sites": [["Tl", "2b", 0, 0, 0.25], ["Tl", "4f", "1/3", "2/3", 0.0949], ["Ni", "2a", 0, 0, 0], ["Ni", "4f", "1/3", "2/3", 0.6545], ["F", "6h", 0.5183, 0.0366, 0.25], ["F", "12k", 0.1658, 0.3316, 0.5794]], "relaxed_in": "r²SCAN+U (U = 2.4 eV on Ni)", "starting_structure": "a calculated one from the Materials Cloud three-dimensional crystals database, as copied in the data set Massive Atomic Diversity"}, "ground_state": {"method": "r²SCAN+U", "program": "dft", "energy_above_hull_meV_per_atom": 0, "magnetic_order": "ferrimagnetic"}, "notes_on_the_results": {"notes": ["Of the 11.4 that the ions add to the mean permittivity, 5.02 comes from the vibration at 76 cm⁻¹ (kinetic energy 38% Tl, 35% F and 27% Ni), 2.28 from that at 66 cm⁻¹ (47% Tl, 28% F and 25% Ni) and 1.31 from that at 225 cm⁻¹ (55% F and 45% Ni). The lowest vibration that adds 0.1 or more is at 51 cm⁻¹ (88% Tl), and adds 0.73. The polar vibrations' mean frequency, weighted by what each adds and taken over inverse squares, is 80 cm⁻¹.", "The lowest optical vibration's kinetic energy is 93% Tl, and the highest one's 94% F.", "The structure's symmetry forbids piezoelectricity.", "For comparison, the crystal was relaxed again and calculated wholly in PBEsol, with a U of 6.2 eV on Ni. Its volume there is 0.4% smaller. Its gap on the k-mesh is then 3.85 eV. That gives a mean electronic permittivity of 3.48 and a static one of 17.2, with the lowest vibration at 36 cm⁻¹. That relaxation, and any run in PBEsol with phonons or Berry phases, count in this record's times, but not in its values."]}, "run_times": {"this_property": ["r²SCAN+U finite-difference Γ-point phonons with their ground state (30 atoms, 32 k-points, spin-polarised): 3.9 min on 16 vCPUs (AMD EPYC).", "r²SCAN+U single point with Berry-phase polarisation, 2 runs (30 atoms, 32 k-points, spin-polarised): 37 to 46 s each on 4 vCPUs (AMD EPYC).", "r²SCAN+U single point with Berry-phase polarisation, 13 runs (30 atoms, 32 k-points, spin-polarised): 18 to 37 s each on 16 vCPUs, summing to 5.4 min.", "HSE06 single point (30 atoms, 9 k-points, spin-polarised): 26 s on 16 vCPUs (AMD EPYC).", "HSE06 DFPT permittivity and Born charges with their ground state (30 atoms, 9 k-points, further k-points of its own for the field's response, spin-polarised): 4.7 min on 32 vCPUs (AMD EPYC).", "PBEsol+U single point (30 atoms, 32 k-points, spin-polarised): 27 s on 4 vCPUs (Intel Xeon).", "PBEsol+U relaxation, 2 runs (30 atoms, spin-polarised): 16 s (147 k-points, 2 steps) and 17 s (32 k-points, 5 steps) on 16 vCPUs (AMD EPYC).", "PBEsol+U single point with band energies, 3 runs (30 atoms, 147 k-points, spin-polarised): from 26 s (bands at 24 k-points) to 34 s (bands at 36 k-points) on 16 vCPUs (AMD EPYC), summing to 92 s.", "PBEsol+U DFPT Γ-point phonons, permittivity and Born charges with their ground state (30 atoms, 32 k-points, further k-points of its own for the field's response, spin-polarised): 4.0 min on 16 vCPUs (AMD EPYC).", "Together these used 6.9 vCPU-hours."]}}